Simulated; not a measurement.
{"formula": "Nb2Al", "space_group": "P4_2/mnm", "property": "lattice thermal conductivity", "of": {"temperature_K": 600}, "method": {"name": "the phonons' Boltzmann equation with three-phonon, four-phonon and isotope scattering but none by electrons, and wave-like tunnelling between branches, on forces from r²SCAN", "program": "The DFT code, phono3py 4.13 and FourPhonon 1.3, with our own scripts for the force constants", "known_error": "In our test on six metals, against the lattice's part in published calculations that have the electrons' scattering, three came within 15% and three were about 2 to 4 times too high, and four carbides and nitrides that we checked for their high values were 4 to 9 times too high."}, "notes": ["The conductivity is a mean over directions, for the perfect lattice as it is at 0 K, whether or not that survives to this temperature.", "The force constants were fitted to the forces in 48 randomly displaced supercells, without the long-range forces of Born charges, which need a gap.", "In r²SCAN the crystal has no gap, or one of under 0.1 eV. Heat that electrons carry, which is most of a good metal's, is left out, and so is their scattering of phonons. In our test, InAs, InSb and black phosphorus, whose calculated gaps are under 0.1 eV, came within 13% of their measured conductivities. Cu, TiC and θ-TaN came within 15% of the lattice's part in published calculations that have that scattering, but W was 4 times as high. Al was about 2 to 3.5 times as high as published even without it. TiN, HfN, TaC and NbC, which were checked for their high values, were 4 to 9 times as high as published lattice parts.", "The strongest bonds set the cubic forces' share, which says little of a loosely held atom.", "The carriers' medians are weighted by the heat that each mode carries, and that of the free path needn't be the product of the other two. These medians follow whichever modes still carry the heat, so more scattering can raise them.", "Branches are counted from the lowest at each wavevector.", "The phonons' mesh has 175 wavevectors, and a listed mode's share of the heat is that of all its equivalent wavevectors together. The modes nearest Γ also stand for the longer waves that the mesh misses, so their shares, and those of the lowest frequencies, depend on the mesh.", "Tunnelling between branches is in the conductivity, and is left out of the shares of the heat and of the medians.", "The grains' walls are taken to scatter every phonon. The values by axis within one grain have the bulk crystal's tunnelling.", "An element's sites are numbered in the order in which the structure lists them.", "The heat capacity and the diffusivity too are the vibrations' alone.", "The supercells' electrons are smeared by 0.2 eV, which weakens any anomaly that comes from the Fermi surface.", "Wavevectors q are in the reciprocal axes of the conventional cell."], "caution": "Some of these results are doubtful; see the notes after them.", "structure": {"cell": {"a": 9.968, "c": 5.16}, "sites": [["Nb", "4f", 0.3961, 0.3961, 0], ["Nb", "8i", 0.1273, 0.465, 0], ["Nb", "8j", 0.1814, 0.1814, 0.2528], ["Al", "2a", 0, 0, 0], ["Al", "8i", 0.0669, 0.739, 0]], "relaxed_in": "r²SCAN", "starting_structure": "a calculated one from the Materials Project"}, "values": {"conductivity_W_per_m_K": 8.5, "conductivity_by_axis_W_per_m_K": {"a": 7.5, "b": 7.5, "c": 10}, "isotopically_pure_conductivity_W_per_m_K": 8.5, "conductivity_in_100_nm_grains_W_per_m_K": 5.5, "conductivity_by_axis_within_one_100_nm_grain_W_per_m_K": {"a": 4.5, "b": 4.5, "c": 7.3}, "frequency_below_which_heat_is_carried_in_100_nm_grains_cm-1": {"50%": 90, "90%": 155}, "percent_of_heat_by_the_lowest_three_branches_in_100_nm_grains": 51, "lattice_thermal_diffusivity_mm2_per_s": 3.6, "isochoric_heat_capacity_MJ_per_m3_K": 2.37, "heat_carriers": {"median_free_path_nm": 48, "median_speed_km_per_s": 3.4, "median_lifetime_ps": 14, "percent_of_heat_capacity_that_carries_half_the_heat": 1.1}, "frequency_below_which_heat_is_carried_cm-1": {"50%": 80, "90%": 130}, "percent_of_heat_by_frequency_cm-1": {"0 to 40": 10, "40 to 60": 20, "60 to 80": 20, "80 to 100": 24, "100 to 120": 12, "120 to 140": 7, "140 to 160": 1, "160 to 180": 1, "180 to 200": 1, "over 200": 5}, "percent_of_heat_by_branch": {"1": 18, "2": 18, "3": 24, "4": 5, "5": 10, "6": 2, "7 to 90": 23}, "modes_that_carry_the_most_heat": [{"branch": 3, "at": "q = (1/5, 0, 1/7)", "equivalent_wavevectors": 8, "frequency_cm-1": 71, "speed_km_per_s": 5.9, "lifetime_ps": 19, "percent_of_heat": 5.2}, {"branch": 3, "at": "q = (1/5, 1/5, 0)", "equivalent_wavevectors": 4, "frequency_cm-1": 59, "speed_km_per_s": 6.0, "lifetime_ps": 35, "percent_of_heat": 4.1}, {"branch": 3, "at": "q = (1/5, 1/5, 1/7)", "equivalent_wavevectors": 8, "frequency_cm-1": 81, "speed_km_per_s": 5.7, "lifetime_ps": 18, "percent_of_heat": 3.9}, {"branch": 3, "at": "q = (1/5, 0, 0)", "equivalent_wavevectors": 4, "frequency_cm-1": 43, "speed_km_per_s": 6.3, "lifetime_ps": 26, "percent_of_heat": 3.6}, {"branch": 5, "at": "q = (2/5, 1/5, 0)", "equivalent_wavevectors": 8, "frequency_cm-1": 92, "speed_km_per_s": 5.3, "lifetime_ps": 22, "percent_of_heat": 3.4}, {"branch": 2, "at": "q = (1/5, 0, 0)", "equivalent_wavevectors": 4, "frequency_cm-1": 23, "speed_km_per_s": 3.5, "lifetime_ps": 57, "percent_of_heat": 2.5}, {"branch": 1, "at": "q = (1/5, 0, 0)", "equivalent_wavevectors": 4, "frequency_cm-1": 23, "speed_km_per_s": 3.4, "lifetime_ps": 59, "percent_of_heat": 2.4}, {"branch": 7, "at": "q = (2/5, 1/5, 1/7)", "equivalent_wavevectors": 16, "frequency_cm-1": 104, "speed_km_per_s": 4.7, "lifetime_ps": 9.6, "percent_of_heat": 2.4}], "heat_capacity_weighted_anharmonic_linewidth_percent_of_frequency": 1.5, "cubic_forces_at_classical_thermal_displacements_percent_of_harmonic": 16, "four_phonon_percent_of_heat_carrying_phonons_scattering": 4, "tunnelling_percent_of_conductivity": 4}, "ground_state": {"method": "r²SCAN", "program": "dft", "energy_above_hull_meV_per_atom": 0, "magnetic_order": "none"}, "notes_on_the_results": {"notes": ["Its phonons live so long that scattering by electrons, which is left out, may well dominate. So the conductivity may be several times too high, and fall too fast with temperature.", "The conductivity would be 4% higher without four-phonon scattering, and unchanged in the relaxation-time approximation.", "Our own correction for the longest sound waves, which phono3py's mesh samples poorly, gives 12% of the conductivity.", "Tunnelling isn't calculated again for the mean values without four-phonon scattering, with one isotope of each element and in grains, but is held at 0.38 W/(m K).", "By the fitted force constants, the lowest optical mode at Γ is 97 cm⁻¹, moving the atoms mostly along c, with 94% of its kinetic energy on Nb (64% on Nb3 and 19% on Nb2); and the lowest mode of the waves that double the cell, at X, is 56 cm⁻¹, moving the atoms mostly along c, with 88% of its kinetic energy on Nb (35% on Nb3 and 34% on Nb2) and 12% on Al.", "A separate calculation of its harmonic spectrum, by frozen waves, found no imaginary mode at its own wavevectors."]}, "run_times": {"this_property": ["Drawing of randomly displaced supercells: 2 s on 4 vCPUs (AMD EPYC).", "r²SCAN single point, 52 runs: from 46 s (90 atoms, 18 k-points) to 5.5 min (150 atoms, 32 k-points) on 16 vCPUs (AMD EPYC), summing to 2.0 h.", "phono3py and FourPhonon, phonon Boltzmann transport with three-phonon scattering and randomly sampled four-phonon processes, after a fit of force constants to given forces (30 atoms, 175 three-phonon q-points): 3.0 min on 16 vCPUs (AMD EPYC).", "Together these used 33 vCPU-hours."]}}